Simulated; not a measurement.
{"formula": "Tl2OsO2F4", "space_group": "C2/m", "property": "spin–orbit splittings at the band edges", "method": {"name": "r²SCAN with spin–orbit coupling", "program": "dft", "known_error": "In our tests on 11 semiconductors with no atom heavier than tellurium, r²SCAN's split-off energies were typically 5% under the measured ones (in Carrier and Wei, arXiv:cond-mat/0403409), while its gaps are usually too narrow, and its spin splittings have had only one test against measurement (Sakano et al., arXiv:1205.3005)."}, "notes": ["The bands, and so the gap, were made self-consistent with spin–orbit coupling, with no atom moved.", "The crystal has an inversion, which with time reversal keeps every level twofold, so no band's spins are split.", "Coordinates of k are in the reciprocal axes of the conventional cell.", "The remaining notes are on the crystal's structure and ground state.", "The gap in r²SCAN is typically 20 to 30% too narrow, by our tests."], "structure": {"cell": {"a": 10.118, "b": 6.089, "c": 4.769, "beta": 91.31}, "sites": [["Tl", "4i", 0.3358, 0, 0.6959], ["Os", "2a", 0, 0, 0], ["O", "4i", 0.1348, 0, 0.2327], ["F", "8j", 0.0841, 0.2411, 0.789]], "relaxed_in": "r²SCAN", "starting_structure": "a calculated one from the Alexandria database"}, "values": {"r²SCAN_gap_without_the_coupling_eV": 1.33, "r²SCAN_gap_with_the_coupling_eV": 1.32, "valence_top_at": "near k = (0.92, 0.25, 0.42)", "conduction_bottom_at": "Γ", "valence_spin_splitting_meV": 0, "valence_spin_splitting_coefficient_α_eV_Å": 0, "conduction_spin_splitting_meV": 0, "conduction_spin_splitting_coefficient_α_eV_Å": 0}, "ground_state": {"method": "r²SCAN", "program": "dft", "energy_above_hull_meV_per_atom": 18, "magnetic_order": "none"}, "notes_on_the_results": {"notes": ["Without the coupling, neither edge is a threefold level that lies clear of the other bands, so no split-off energy is given."]}, "run_times": {"this_property": ["r²SCAN+SOC single point with band energies (9 atoms, 72 k-points, with a search for the band edges over many further k-points): 11 s on 16 vCPUs (Intel Xeon)."]}}